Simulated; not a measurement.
{"material": "amorphous SiO₂/largely crystalline HfO₂ with an oxide layer of 75% P and 25% Nd", "family": "dipole layers between amorphous silica and largely crystalline hafnia", "design": {"dopant": "P", "codopant": "Nd", "share": 25}, "added_cations_1e14_per_cm2": {"Nd": 1.81, "P": 5.44}, "method": "Learned potentials made this structure. NEP89 quenched the two films, and PET-MAD relaxed them, and then, with every mass set to 25 u, melted the middle of the stack at 5000 K, held it at 3200 K for 4.5 ps, cooled it to 1400 K in 9 ps and then to 100 K, and relaxed it. r²SCAN in our DFT code at 500 eV (PAW, Γ point, dipole correction) then relaxed it for up to 12 steps, towards 0.12 eV/Å. Atoms tagged 0 stayed where the potentials put them, and those tagged 2 moved as one body. The undoped stacks' and crystalline oxides' values were calculated beforehand in our DFT code, with the same PAW files. A threshold shift is the vacuum step of a blank, which is the same stack with a layer of HfO₂, less this stack's. The learned potential is poor for open 4f shells, so it melted La in place of Nd, and only the DFT relaxation tells the two apart. There Nd is trivalent, with its 4f electrons held in the core, so their levels are left out of the gap. In trials with P alone, no chain of bonds joined the silica to the hafnia in 3 of 16 cells. The shift of such a cell is that of two separate faces with the oxide between them, and not of a bonded gate stack.", "check_against_measurements": "This method missed its check: for six elements, differences between mean shifts were 0.32 V off, where 0.25 was allowed and predicting no change gives 0.44. That supports a large change's direction, and not its size. The other quantities are unchecked. No measured shift was compared for Nd. No measured shift was compared for P.", "limits": "There is no silicon channel, gate metal or fixed charge, and the layer was put at the interface by hand. The potentials have no explicit long-range electrostatics. PET-MAD's energies favour large dipoles more than r²SCAN's do, so it probably exaggerates differences between layers. The slab's free faces can set its gap. The melt's height is fixed by an assumed volume for each oxide, which the added thickness mostly repeats.", "note": "This is one small glass. Its step scatters from glass to glass by 0.6 to 1.2 V, depending on the layer, so only the mean of many is a prediction. A state's shares are as our DFT code divides it among the atoms, and another division would give other shares.", "caution": "Some of these results are doubtful; see the notes after them.", "zero_of_the_shifts": "The blank only adds HfO₂ to HfO₂, which should shift nothing, yet its vacuum step lies 0.26 ± 0.05 V from that of the stack with no layer, for an unknown cause. So the zero of these shifts is unsure by about that much, and those from the blank were mostly more negative than the measured ones.", "threshold_shift_of_all_cells_V": {"mean": -0.706, "standard_error": 0.099, "cells": 126, "mean_from_the_stack_with_no_layer": -0.432}, "r2SCAN": {"vacuum_step_hafnia_less_silica_eV": -0.84, "slab_gap_eV": 4.411, "highest_filled_state_shares": {"O": 0.95, "Si": 0.0, "Hf": 0.05, "Nd": 0.0, "P": 0.0}, "lowest_empty_state_shares": {"O": 0.43, "Si": 0.0, "Hf": 0.51, "Nd": 0.06, "P": 0.0}, "threshold_shift_V": -0.389, "largest_force_left_eV_per_angstrom": 0.085, "dopants": {"Nd": {"effective_coordination_number": 4.32, "oxygen_bond_angstrom": 2.317, "share_of_its_oxygens_on_Si": 0.11, "share_of_its_oxygens_on_Hf": 0.22}, "P": {"effective_coordination_number": 3.92, "oxygen_bond_angstrom": 1.534, "share_of_its_oxygens_on_Si": 0.05, "share_of_its_oxygens_on_Hf": 0.59}}, "Si_O_Si_bridges": 47, "oxygens_on_one_Si": 2, "O_O_bonds": 0}, "structure_from_the_learned_potentials": {"cell_angstrom": [10.5, 10.5, 30.0], "elements": "O Si O O Si Si O O O O O Si O Si O Si O O Si O O O O Si Si O Si O Si O Si O O O Si Si O O Si O O O Si O Si O Si Si Si O O O Si Si O O O Si O O O O O O O Si O O O O O O O O O Hf Hf O O O O O O O O Hf O O O O O O O Hf O O O O O O Hf Hf O O O O Hf O Hf Hf O O O Hf Hf O O O O Hf O O O Hf O Hf O O O Hf Hf Hf O Hf O Hf O Hf Hf Hf Hf O O Hf O O O Nd O O O P O O P O P Nd O O O O O O O P P O O P", "tags": "10000011001001100010110110111100101010111001000100110000111000100000101021221112222212211222121221111221111112211112122111212222222222111122111111111111111111111111111111", "positions_angstrom": [[8.384, 9.374, 9.507], [5.124, 1.172, 6.119], [5.323, 3.706, 8.457], [8.865, 1.651, 5.822], [7.66, 2.62, 6.341], [10.136, 1.412, 6.792], [7.885, 1.359, 12.092], [3.8, 0.539, 10.227], [8.237, 4.099, 6.088], [4.528, 6.225, 8.463], [4.644, 1.02, 15.183], [8.641, 9.618, 7.949], [7.549, 8.554, 5.097], [3.597, 1.125, 11.728], [3.026, 2.617, 11.773], [0.167, 6.698, 8.483], [8.772, 8.165, 7.247], [3.753, 8.69, 8.924], [2.904, 10.039, 9.306], [9.89, 0.076, 7.67], [9.405, 3.249, 10.765], [5.08, 1.039, 12.398], [0.75, 8.021, 7.687], [9.89, 7.638, 11.459], [0.997, 10.288, 11.685], [2.434, 0.303, 7.983], [7.324, 8.629, 10.472], [8.26, 7.735, 11.451], [2.328, 3.768, 10.856], [3.398, 4.398, 9.869], [5.025, 7.752, 8.507], [9.002, 6.321, 5.278], [6.241, 1.755, 10.156], [10.246, 2.674, 7.82], [9.296, 1.693, 11.375], [6.013, 2.256, 8.654], [0.022, 9.05, 11.998], [3.163, 4.462, 7.059], [10.275, 2.613, 9.455], [1.839, 4.96, 11.788], [6.529, 9.766, 11.295], [3.552, 1.296, 5.739], [1.809, 5.321, 6.757], [9.696, 1.122, 9.883], [9.44, 5.14, 6.307], [1.423, 5.681, 8.31], [2.34, 0.419, 6.373], [1.54, 6.188, 12.813], [8.935, 7.883, 5.638], [7.305, 10.165, 7.224], [2.48, 0.108, 12.48], [0.111, 1.099, 12.173], [4.047, 4.688, 8.451], [1.264, 8.144, 6.138], [5.156, 1.198, 7.757], [0.493, 4.634, 6.037], [6.215, 7.828, 9.617], [6.439, 0.862, 11.494], [1.546, 9.9, 10.199], [9.471, 5.82, 7.784], [0.996, 1.225, 5.967], [10.416, 8.448, 5.234], [10.482, 6.571, 12.483], [2.024, 6.709, 5.891], [6.22, 2.295, 5.629], [6.49, 9.203, 6.176], [7.465, 2.416, 7.945], [5.609, 8.139, 7.031], [10.339, 7.175, 9.966], [2.268, 9.375, 5.85], [1.279, 3.001, 9.884], [5.518, 10.246, 5.441], [4.356, 4.991, 24.853], [5.506, 5.047, 21.283], [6.841, 10.24, 23.085], [8.316, 3.24, 24.472], [9.423, 6.621, 20.71], [5.484, 8.391, 21.193], [0.322, 6.842, 19.42], [1.591, 3.237, 23.086], [4.358, 8.489, 24.85], [6.838, 3.241, 23.09], [9.563, 3.248, 22.885], [4.359, 1.49, 24.85], [2.822, 10.063, 18.853], [5.726, 4.991, 23.38], [4.316, 10.242, 22.893], [2.882, 9.927, 16.331], [8.101, 1.642, 20.805], [1.591, 6.736, 23.089], [1.916, 1.485, 24.9], [9.611, 1.492, 24.838], [6.624, 8.128, 17.237], [0.477, 4.987, 23.372], [3.002, 1.542, 20.657], [7.17, 8.491, 24.901], [1.916, 4.984, 24.902], [0.131, 1.488, 21.321], [2.958, 8.364, 20.692], [5.468, 1.44, 21.182], [9.882, 0.639, 17.592], [0.48, 8.486, 23.369], [4.312, 6.742, 22.894], [8.166, 8.665, 20.62], [6.484, 5.196, 17.461], [1.584, 5.558, 16.689], [6.599, 1.484, 19.307], [4.602, 7.18, 15.968], [6.59, 8.376, 19.418], [0.481, 1.486, 23.369], [7.171, 1.489, 24.9], [5.34, 3.285, 19.308], [5.552, 10.18, 19.295], [9.261, 10.414, 20.777], [4.012, 3.216, 20.812], [1.916, 8.488, 24.9], [3.759, 1.454, 17.556], [6.84, 6.74, 23.09], [1.593, 10.237, 23.084], [8.134, 6.252, 16.932], [10.127, 2.637, 18.862], [5.248, 6.697, 19.222], [9.609, 4.992, 24.846], [9.598, 3.202, 20.867], [9.611, 8.488, 24.841], [8.317, 6.738, 24.473], [4.311, 3.245, 22.895], [9.564, 6.741, 22.884], [7.169, 4.99, 24.903], [3.062, 3.236, 24.479], [8.317, 10.238, 24.47], [5.728, 1.489, 23.378], [9.567, 10.24, 22.884], [3.063, 10.236, 24.476], [0.146, 8.575, 21.299], [6.66, 4.957, 19.502], [3.164, 4.97, 20.156], [4.073, 6.64, 20.847], [3.063, 6.736, 24.479], [5.729, 8.49, 23.378], [4.06, 10.348, 20.711], [7.904, 6.677, 19.105], [0.172, 4.92, 21.29], [1.265, 8.546, 19.593], [1.385, 5.383, 14.258], [9.339, 4.756, 17.755], [9.105, 2.365, 16.696], [3.652, 9.162, 14.362], [9.386, 7.845, 17.092], [8.242, 4.806, 20.745], [8.193, 0.263, 18.682], [0.164, 8.423, 16.527], [9.71, 5.643, 15.523], [0.721, 7.568, 15.316], [4.887, 1.844, 16.398], [10.302, 9.839, 16.061], [0.693, 5.908, 15.534], [4.056, 5.233, 17.264], [0.057, 10.15, 19.237], [1.36, 1.087, 17.428], [2.564, 7.396, 12.986], [4.577, 3.335, 16.2], [7.749, 3.194, 18.695], [5.878, 8.975, 14.888], [7.052, 6.774, 15.273], [9.085, 3.294, 17.906], [6.03, 7.793, 15.823], [1.278, 8.387, 17.535], [6.157, 1.585, 17.2], [2.673, 0.335, 17.517]]}, "structure_after_r2SCAN": {"cell_angstrom": [10.5, 10.5, 30.0], "elements": "O Si O O Si Si O O O O O Si O Si O Si O O Si O O O O Si Si O Si O Si O Si O O O Si Si O O Si O O O Si O Si O Si Si Si O O O Si Si O O O Si O O O O O O O Si O O O O O O O O O Hf Hf O O O O O O O O Hf O O O O O O O Hf O O O O O O Hf Hf O O O O Hf O Hf Hf O O O Hf Hf O O O O Hf O O O Hf O Hf O O O Hf Hf Hf O Hf O Hf O Hf Hf Hf Hf O O Hf O O O Nd O O O P O O P O P Nd O O O O O O O P P O O P", "tags": "10000011001001100010110110111100101010111001000100110000111000100000101021221112222212211222121221111221111112211112122111212222222222111122111111111111111111111111111111", "positions_angstrom": [[8.388, 9.361, 9.498], [5.124, 1.172, 6.119], [5.323, 3.706, 8.457], [8.865, 1.651, 5.822], [7.66, 2.62, 6.341], [10.136, 1.412, 6.792], [7.897, 1.355, 12.074], [3.802, 0.437, 10.283], [8.237, 4.099, 6.088], [4.528, 6.225, 8.463], [3.853, -0.156, 15.407], [8.641, 9.618, 7.949], [7.549, 8.554, 5.097], [3.601, 0.968, 11.81], [3.015, 2.464, 11.788], [0.167, 6.698, 8.483], [8.772, 8.165, 7.247], [3.753, 8.69, 8.924], [2.887, 10.019, 9.307], [9.89, 0.076, 7.67], [9.565, 3.18, 10.803], [5.106, 1.034, 12.438], [0.75, 8.021, 7.687], [9.846, 7.501, 11.48], [1.026, 10.114, 11.702], [2.434, 0.303, 7.983], [7.315, 8.642, 10.461], [8.238, 7.764, 11.456], [2.323, 3.561, 10.805], [3.356, 4.35, 9.867], [5.025, 7.752, 8.507], [9.002, 6.321, 5.278], [6.222, 1.771, 10.162], [10.246, 2.674, 7.82], [9.329, 1.624, 11.375], [6.013, 2.256, 8.654], [0.185, 8.784, 12.082], [3.163, 4.462, 7.059], [10.327, 2.512, 9.449], [1.547, 4.613, 11.708], [6.522, 9.787, 11.264], [3.552, 1.296, 5.739], [1.809, 5.321, 6.757], [9.638, 1.071, 9.857], [9.44, 5.14, 6.307], [1.423, 5.681, 8.31], [2.34, 0.419, 6.373], [1.007, 5.536, 12.92], [8.935, 7.883, 5.638], [7.305, 10.165, 7.224], [2.495, -0.107, 12.498], [0.084, 0.889, 12.147], [4.047, 4.688, 8.451], [1.264, 8.144, 6.138], [5.156, 1.198, 7.757], [0.493, 4.634, 6.037], [6.213, 7.828, 9.612], [6.436, 0.877, 11.498], [1.517, 9.822, 10.175], [9.471, 5.82, 7.784], [0.996, 1.225, 5.967], [10.416, 8.448, 5.234], [10.132, 6.248, 12.418], [2.024, 6.709, 5.891], [6.22, 2.295, 5.629], [6.49, 9.203, 6.176], [7.465, 2.416, 7.945], [5.609, 8.139, 7.031], [10.329, 7.14, 9.971], [2.268, 9.375, 5.85], [1.386, 2.72, 9.778], [5.518, 10.246, 5.441], [3.318, 3.498, 25.079], [4.5, 3.58, 21.506], [5.802, 8.746, 23.311], [7.277, 1.747, 24.698], [8.478, 5.149, 20.928], [4.495, 6.869, 21.403], [-0.61, 5.365, 19.624], [0.552, 1.743, 23.312], [3.32, 6.995, 25.076], [5.799, 1.748, 23.316], [8.524, 1.755, 23.111], [3.32, -0.004, 25.076], [1.97, 8.576, 19.049], [4.687, 3.498, 23.606], [3.277, 8.749, 23.119], [2.088, 8.525, 16.52], [7.094, 0.16, 21.075], [0.552, 5.243, 23.315], [0.878, -0.009, 25.126], [8.572, -0.001, 25.064], [5.767, 6.692, 17.49], [-0.562, 3.494, 23.598], [2.036, 0.044, 20.868], [6.132, 6.998, 25.127], [0.877, 3.491, 25.128], [-0.891, 0.03, 21.544], [1.98, 6.866, 20.905], [4.477, -0.049, 21.419], [9.037, -0.743, 17.869], [-0.558, 6.993, 23.595], [3.273, 5.249, 23.12], [7.178, 7.218, 20.833], [5.611, 3.762, 17.662], [0.921, 4.251, 16.472], [5.678, 0.026, 19.552], [3.814, 5.865, 16.098], [5.622, 6.885, 19.657], [-0.558, -0.007, 23.595], [6.132, -0.004, 25.126], [4.456, 1.802, 19.587], [4.668, 8.717, 19.534], [8.308, 8.947, 20.991], [3.04, 1.727, 21.025], [0.878, 6.995, 25.126], [2.958, -0.012, 17.821], [5.801, 5.246, 23.316], [0.554, 8.744, 23.31], [7.268, 4.801, 17.157], [9.275, 1.229, 19.101], [4.241, 5.187, 19.397], [8.57, 3.499, 25.072], [8.54, 1.74, 21.09], [8.572, 6.995, 25.067], [7.278, 5.245, 24.699], [3.272, 1.752, 23.121], [8.525, 5.248, 23.11], [6.13, 3.496, 25.129], [2.023, 1.742, 24.705], [7.278, 8.745, 24.696], [4.689, -0.004, 23.604], [8.528, 8.747, 23.11], [2.024, 8.743, 24.702], [-0.849, 7.08, 21.502], [5.689, 3.498, 19.729], [2.167, 3.466, 20.406], [3.073, 5.133, 21.071], [2.024, 5.243, 24.705], [4.69, 6.997, 23.604], [3.114, 8.873, 20.927], [6.975, 5.202, 19.332], [-0.848, 3.44, 21.505], [0.31, 7.071, 19.806], [0.458, 4.435, 14.041], [8.5, 3.326, 17.922], [8.21, 0.944, 16.948], [3.114, 8.269, 14.571], [8.502, 6.4, 17.313], [7.211, 3.383, 21.038], [7.335, -1.116, 18.928], [-0.756, 7.038, 16.742], [8.95, 4.217, 15.615], [-0.242, 6.306, 15.452], [4.024, 0.569, 16.711], [9.352, 8.461, 16.339], [-0.126, 4.664, 15.468], [3.189, 4.056, 17.374], [-0.833, 8.711, 19.486], [0.539, -0.357, 17.656], [2.07, 6.59, 13.438], [3.607, 2.024, 16.582], [6.933, 1.794, 19.016], [5.206, 7.691, 15.176], [6.259, 5.416, 15.486], [8.225, 1.878, 18.147], [5.246, 6.443, 16.033], [0.382, 6.969, 17.729], [5.323, 0.296, 17.445], [1.847, -1.116, 17.737]]}, "notes_on_the_results": {"known_limit": "Where our DFT code holds a lanthanide's 4f shell in the core, it uses pslibrary's PAW files with an added f projector. That projector was set by agreement with VASP, so a repeat in VASP isn't wholly independent. "}, "run_times": ["melt and quench of 2 cells with the learned potential PET-MAD, 64 runs (170 atoms): 2,519 to 5,143 s each on 4 vCPUs (AMD EPYC, Intel Xeon).", "r²SCAN relaxation in our DFT code, 127 runs (170 atoms): 147 to 1,183 s each on 16 vCPUs (AMD EPYC, Intel Xeon).", "HSE06 single point in our DFT code, 4 runs (170 atoms): 701 to 963 s each on 16 vCPUs (Intel Xeon).", "r²SCAN relaxation in our DFT code (170 atoms): 905 s on 16 vCPUs (Intel Xeon)."]}